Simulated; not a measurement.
{"formula": "Zr5CuBi3", "space_group": "P6_3/mcm", "property": "surface energy and work function", "of": {"face": "(0 0 0 1)", "termination": "half a plane of Zr2Cu, with Zr3Bi3 at 1.48 Å beneath it as cut"}, "method": {"name": "r²SCAN on a slab", "program": "dft", "known_error": "In our r²SCAN tests, work functions were 0.2 eV too low on average and up to 0.7 (37 faces of 16 crystals), and five elements' mean surface energies within 21% of measurement; compounds' are untested."}, "notes": ["The surface stress is rough: in our test on one face of a metal, it went from 0.8 to 1.9 N/m with the mesh and the thickness.", "The cut leaves half of one plane on each side, and a face that ends in a whole plane can have very different values.", "The cut breaks 21.0 Zr–Zr (2.95 to 3.72 Å), 18.0 Zr–Bi (3.10 to 3.16 Å), 4.5 Zr–Cu (2.70 Å) and 1.5 Cu–Cu (2.95 Å) bonds per nm², for the two new faces together.", "The slab is bare and stoichiometric. A learned potential (PET-OMat) chose its cut and starting positions, from which r²SCAN relaxed it. A reconstruction may have been missed, and no other thickness was tried.", "The values leave out spin–orbit coupling."], "values": {"surface_energy_J_per_m2": 1.29, "work_function_eV": 3.33, "tensile_surface_stress_averaged_over_directions_N_per_m": 1.8, "outer_atoms_move_out_from_slab_middle_A": {"Zr": -0.24, "Cu": -0.34}}, "structure": {"cell": {"a": 8.778, "c": 5.907}, "sites": [["Zr", "4d", "1/3", "2/3", 0], ["Zr", "6g", 0.2582, 0, 0.25], ["Cu", "2b", 0, 0, 0], ["Bi", "6g", 0.6137, 0, 0.25]], "relaxed_in": "r²SCAN", "starting_structure": "a measured one from the Crystallography Open Database", "slab": {"atoms": 72, "thickness_A": 11.8, "surface_cell": {"a": 8.78, "b": 15.2, "gamma": 90.0}}}, "ground_state": {"method": "r²SCAN", "program": "dft", "energy_above_hull_meV_per_atom": 0, "magnetic_order": "none"}, "notes_on_the_results": {"notes": ["Another cut of this face gives 1.32 J/m², as the mean of its two sides.", "Another cut of this face gives 1.3 J/m², as the mean of its two sides."]}, "run_times": {"this_property": ["The learned potential PET-OMat, first guess at the structure, which DFT may not use (18 atoms): 12 s on 4 vCPUs (AMD EPYC).", "The learned potential PET-OMat, screening and relaxations of candidate slabs, 4 runs: from 44 s (at most 112 atoms, 1 face) to 3.1 min (at most 112 atoms, 11 faces) on 16 vCPUs, summing to 6.0 min.", "r²SCAN relaxation in a fixed cell, 6 runs (cell with vacuum): from 44 s (36 atoms, 35 k-points, 4 steps) to 3.4 min (72 atoms, 15 k-points, 6 steps) on 16 vCPUs (AMD EPYC), summing to 7.8 min.", "r²SCAN single point, 10 runs: from 17 s (18 atoms, 539 k-points) to 2.7 min (72 atoms, 28 k-points, cell with vacuum) on 16 vCPUs (AMD EPYC), summing to 12 min.", "Together these used 6.8 vCPU-hours.", "These runs were for 6 cuts of its faces together."]}}